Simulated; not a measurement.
{"formula": "Sr4Mg3F14", "space_group": "P-62m", "property": "Seebeck coefficient against doping and temperature", "of": {"carriers": "electrons"}, "method": {"name": "Boltzmann equation at a constant relaxation time, on HSE06's bands with spin–orbit coupling, as our own script fitted them to its levels and r²SCAN's", "program": "The DFT code and BoltzTraP2 26.3.1", "known_error": "In our only tests with gaps over 1 eV in r²SCAN, on three oxides and TiCoSb, whose gaps reach 2.2 eV, it fell short of all 14 measured coefficients, typically by a third."}, "notes": ["BoltzTraP2 interpolated the bands from 41 k-points that symmetry leaves distinct, and misses further points near the edges by about 2 meV.", "Each mass is that of one parabolic band with as many electrons and the same conductivity or Seebeck coefficient.", "The values without an axis are for grains of all orientations side by side.", "While one sign of carrier conducts, the coefficient depends on how the relaxation time changes with energy, and not on its length. The second set of values has scattering in proportion to the density of states, which in doped crystals missed measurements by more, nearly always falling short, and sometimes had the wrong sign.", "The highest power factor is sought among the dopings of 10¹⁷ to 10²¹ per cm³ that give the coefficient the carriers' own sign, and leave the Fermi level within 0.5 eV of the gap.", "Doping only moves the Fermi level in the static crystal's bands, which is crude at 10²¹ per cm³. Phonon drag and polarons are left out, and whether the crystal can be so doped or so heated isn't calculated.", "The remaining notes are on the crystal's structure and ground state.", "The gap of a halide in r²SCAN is typically 25 to 35% too narrow, by our tests."], "caution": "Some of these results are doubtful; see the notes after them.", "values": {"net_doping_per_cm3": [1e+18, 1e+19, 1e+20, 1e+21], "seebeck_coefficient_microvolt_per_K": {"300 K": [-412, -220, -72, null], "600 K": [-502, -306, -129, null], "900 K": [-554, -357, -172, null]}, "seebeck_coefficient_with_scattering_by_density_of_states_microvolt_per_K": {"300 K": [-362, -177, -49, null], "600 K": [-454, -260, -94, null], "900 K": [-506, -310, -130, null]}, "seebeck_coefficient_by_axis_microvolt_per_K": {"a": {"300 K": [-412, -220, -72, null], "600 K": [-502, -306, -129, null], "900 K": [-554, -357, -172, null]}, "c": {"300 K": [-412, -221, -72, null], "600 K": [-502, -306, -129, null], "900 K": [-554, -357, -172, null]}}, "conductivity_over_relaxation_time_1e18_per_ohm_m_s": {"300 K": [0.053, 0.52, 5.1, null], "600 K": [0.052, 0.52, 5.1, null], "900 K": [0.051, 0.51, 5.0, null]}, "conductivity_over_relaxation_time_by_axis_1e18_per_ohm_m_s": {"a": {"300 K": [0.052, 0.51, 5.0, null], "600 K": [0.051, 0.51, 5.0, null], "900 K": [0.05, 0.5, 4.9, null]}, "c": {"300 K": [0.054, 0.54, 5.3, null], "600 K": [0.054, 0.53, 5.3, null], "900 K": [0.053, 0.52, 5.2, null]}}, "fermi_level_above_the_conduction_band_bottom_eV": {"300 K": [-0.06, 0.01, 0.14, null], "600 K": [-0.17, -0.05, 0.13, null], "900 K": [-0.31, -0.12, 0.1, null]}, "conductivity_mass_in_electron_masses": {"300 K": [0.54, 0.54, 0.55, null], "600 K": [0.55, 0.55, 0.56, null], "900 K": [0.56, 0.56, 0.57, null]}, "seebeck_mass_in_electron_masses": {"300 K": [0.53, 0.53, 0.54, null], "600 K": [0.53, 0.53, 0.53, null], "900 K": [0.53, 0.54, 0.54, null]}, "highest_power_factor_over_relaxation_time_1e10_W_per_m_K2_s": {"300 K": 3.1, "600 K": 8.5, "900 K": 15}, "doping_at_that_power_factor_per_cm3": {"300 K": 4e+19, "600 K": 9e+19, "900 K": 2e+20}, "seebeck_coefficient_at_that_power_factor_microvolt_per_K": {"300 K": -129, "600 K": -137, "900 K": -134}, "gap_of_these_bands_eV": 9.23}, "structure": {"cell": {"a": 6.674, "c": 7.169}, "sites": [["Sr", "2c", "1/3", "2/3", 0], ["Sr", "2e", 0, 0, 0.2377], ["Mg", "3g", 0.4619, 0, 0.5], ["F", "2d", "1/3", "2/3", 0.5], ["F", "3f", 0.7345, 0, 0], ["F", "3g", 0.7571, 0, 0.5], ["F", "6i", 0.3928, 0, 0.2369]], "relaxed_in": "r²SCAN", "starting_structure": "a guess, made by putting other elements into another crystal's structure, and relaxing or resizing it with learned potentials"}, "ground_state": {"method": "r²SCAN", "program": "dft", "energy_above_hull_meV_per_atom": 25, "magnetic_order": "none"}, "notes_on_the_results": {"notes": ["The bands are r²SCAN's, corrected by a fit to HSE06's own levels at 36 k-points. Near the edges the fit misses a point that is left out of it by about 2 meV, on average.", "The bands have a gap of 9.23 eV, against a gap of 7.89 eV in r²SCAN with spin–orbit coupling.", "Within 0.3 eV of their bottom, the conduction bands have minima at Γ (one valley).", "A null Seebeck coefficient at one doping is where the Fermi level would lie over 0.5 eV beyond the gap, which wasn't calculated."]}, "run_times": {"this_property": ["r²SCAN+SOC single point with band energies, 3 runs (21 atoms, 4×4×4 k-mesh): from 36 s (bands at 28 k-points) to 52 s (bands at 37 k-points) on 16 vCPUs (Intel Xeon), summing to 2.1 min.", "Gaussian-process model of a hybrid's correction to the bands, 3 runs: 1 to 2 s each on 4 vCPUs (AMD EPYC), summing to 4 s.", "HSE06+SOC single point with band energies, 5 runs (21 atoms, 3×3×3 k-mesh, bands at 6 k-points, light settings): 2.2 to 4.2 min each on 32 vCPUs (Intel Xeon), summing to 18 min.", "BoltzTraP2, band interpolation and Boltzmann transport (21 atoms, 54 bands, 41 irreducible k-points): 17 s on 4 vCPUs (AMD EPYC).", "BoltzTraP2, band interpolation and search for valleys (21 atoms, 54 bands, 41 irreducible k-points): 4 s on 4 vCPUs (AMD EPYC).", "Together these used 10 vCPU-hours."]}}